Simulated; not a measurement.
{"formula": "Ta5VW6", "space_group": "Immm", "property": "relaxed structure and formation energy", "method": {"name": "r²SCAN", "program": "dft", "known_error": "On alloys and other crystals with few anions or none in our tests, it missed measured formation enthalpies by 0.05 eV per atom and volumes by 1.5% on average. Its competing phases and elements may have used any of our builds. Put on one zero, their energies agreed within 0.13 meV per atom in nine of ten, but about one magnetic run in fifty ended in another state."}, "notes": ["A learned potential took the relaxation's first steps, and DFT finished it. No distortion of lower symmetry was looked for, except any that an order of spins or orbitals brings, so the crystal may be unstable against one.", "The values with spin–orbit coupling rest on a further run, with no atom moved. All the others leave it out.", "The hull is built from a list of measured and predicted phases of these elements, in the same method. Most of those were relaxed by a learned potential and then loosely by DFT, which in a few left the potential's cell as it was.", "In our tests the cohesive energies of 22 transition metals missed by 0.4 eV per atom on average, and a compound carries its elements' errors in proportion.", "The states at the Fermi level are averaged over about 0.1 eV.", "A label such as Ta1 counts that element's sites, in the structure's order.", "The formation energy is relative to bcc Ta, bcc V and bcc W.", "Our list of phases has no other structure of this formula, so none was compared."], "structure": {"cell": {"a": 4.534, "b": 6.407, "c": 13.572}, "sites": [["Ta", "2a", 0, 0, 0], ["Ta", "4i", 0, 0, 0.3338], ["Ta", "4j", 0.5, 0, 0.1663], ["V", "2d", 0.5, 0, 0.5], ["W", "4h", 0, 0.2443, 0.5], ["W", "8l", 0, 0.2529, 0.1644]], "relaxed_in": "r²SCAN", "before_relaxation": {"source": "a calculated one from the Alexandria database", "space_group": "Immm", "cell": {"a": 4.559, "b": 6.45, "c": 13.631}, "sites": [["Ta", "2a", 0, 0, 0], ["Ta", "4i", 0, 0, 0.3337], ["Ta", "4j", 0.5, 0, 0.1663], ["V", "2d", 0.5, 0, 0.5], ["W", "4h", 0, 0.2444, 0.5], ["W", "8l", 0, 0.2528, 0.1645]]}}, "values": {"formation_energy_eV_per_atom": -0.072, "energy_above_hull_meV_per_atom": 51, "cohesive_energy_eV_per_atom": 7.76, "band_gap_eV": 0.0, "states_at_fermi_level_per_eV_per_atom": 0.78, "unenhanced_sommerfeld_coefficient_mJ_per_K2_per_mol_of_atoms": 1.83, "density_g_per_cm3": 17.34, "volume_Å3_per_atom": 16.43, "magnetic_order": "none", "formation_energy_with_spin_orbit_eV_per_atom": -0.068, "band_gap_with_spin_orbit_eV": 0.0, "states_at_fermi_level_with_spin_orbit_per_eV_per_atom": 0.8, "dimensions_of_bonding": 3, "is_polar": false, "nearest_neighbours_Å": {"V–W": 2.74, "Ta–W": 2.75}, "neighbours": {"Ta1": "8 W (4 at 2.76 and 4 at 2.80 Å), 4 Ta at 3.20 Å and 2 V at 3.20 Å", "Ta2": "8 W (2 at 2.75, 4 at 2.77 and 2 at 2.81 Å), 2 V at 3.20 Å and 4 Ta (2 at 3.20 and 2 at 3.21 Å)", "Ta3": "8 W at 2.79 Å and 6 Ta (4 at 3.20 and 2 at 3.21 Å)", "V": "8 W (4 at 2.74 and 4 at 2.76 Å) and 6 Ta at 3.20 Å", "W1": "6 Ta (2 at 2.75, 2 at 2.79 and 2 at 2.80 Å), 2 V at 2.76 Å and 6 W (1 at 3.13, 4 at 3.18 and 1 at 3.28 Å)", "W2": "1 V at 2.74 Å, 7 Ta at 2.76 to 2.81 Å and 6 W at 3.17 to 3.25 Å"}, "lowest_mixture_of_other_formulas": [{"formula": "Ta4W5", "space_group": "P-3m1", "share_of_atoms": 0.625, "formation_energy_eV_per_atom": -0.113, "structure_is_by_analogy": true}, {"formula": "Ta2W3", "space_group": "I4/mmm", "share_of_atoms": 0.208, "formation_energy_eV_per_atom": -0.117, "structure_is_from": "our own calculations"}, {"formula": "Ta2V3W", "space_group": "R-3m", "share_of_atoms": 0.167, "formation_energy_eV_per_atom": -0.171, "structure_is_from": "Alexandria"}], "energy_above_that_mixture_meV_per_atom": 51}, "notes_on_the_results": {"notes": ["No lower state came from starting with parallel or opposed spins."]}, "run_times": {"relaxation_and_ground_state": ["The learned potential PET-OMat, first guess at the structure, which DFT may not use (12 atoms): 8 s on 4 vCPUs (AMD EPYC).", "r²SCAN single point, 12 runs (12 atoms): from 13 s (160 k-points, light settings) to 25 s (160 k-points, spin-polarised, light settings) on 4 vCPUs (AMD EPYC), summing to 4.4 min.", "r²SCAN single point, 2 runs (12 atoms): 14 s (480 k-points) and 16 s (160 k-points, spin-polarised, light settings) on 16 vCPUs (AMD EPYC).", "r²SCAN relaxation, 2 runs (12 atoms): 11 s (192 k-points, 5 steps) and 22 s (480 k-points, 4 steps) on 16 vCPUs (AMD EPYC).", "r²SCAN single point with band energies (12 atoms, 240 k-points, bands at 193 k-points): 17 s on 16 vCPUs (AMD EPYC).", "r²SCAN single point with density of states (12 atoms, 135 k-points, 1,080-point k-mesh for the density of states): 11 s on 16 vCPUs (AMD EPYC).", "r²SCAN+SOC single point with density of states (12 atoms, 135 k-points, 1,080-point k-mesh for the density of states): 39 s on 16 vCPUs (AMD EPYC).", "Together these used 53 vCPU-minutes."]}}